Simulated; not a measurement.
{"formula": "ErP", "space_group": "Fm-3m", "property": "Seebeck coefficient against doping and temperature", "of": {"carriers": "electrons"}, "method": {"name": "Boltzmann equation at a constant relaxation time, on r²SCAN's bands with spin–orbit coupling", "program": "VASP 6.6.1 and BoltzTraP2 26.3.1", "known_error": "In our tests on six undoped semimetals at 300 K, it had the wrong sign in four, and missed the measured coefficients by 9 to 177 μV/K. In later tests with our DFT code on ScAs and WSi₂, whose bands overlap by over 1 eV, it had the right signs, and missed their small coefficients by up to 7 μV/K. Our only test on a doped crystal whose bands overlap by over 0.1 eV in r²SCAN was Cu₃SbSe₄, which is really a semiconductor, and there it missed measured coefficients by up to 340 μV/K."}, "notes": ["The bands are VASP's, with its own PAW files, since our DFT code can't give spin–orbit coupling with the PAW files that we made to hold 4f in the core. So their gap without the coupling can differ from the ground state's.", "BoltzTraP2 interpolated the bands from 576 k-points that symmetry leaves distinct, and misses further points near the edges by about 1 meV.", "Each mass is that of one parabolic band with as many electrons and the same conductivity or Seebeck coefficient. Those are of the electrons alone, and count the undoped crystal's own among them.", "While one sign of carrier conducts, the coefficient depends on how the relaxation time changes with energy, and not on its length. The second set of values has scattering in proportion to the density of states, which in doped crystals missed measurements by more, nearly always falling short, and sometimes had the wrong sign. Among undoped semimetals it had the measured sign in CoSi, NbP, NbAs, TaAs and ScAs, but on r²SCAN's bands not in Fe₂VAl.", "Doping only moves the Fermi level in the static crystal's bands, which is crude at 10²¹ per cm³. Phonon drag and polarons are left out, and whether the crystal can be so doped or so heated isn't calculated.", "The remaining notes are on the crystal's structure and ground state.", "Er is calculated as trivalent, with its 4f electrons held in the core, so their moment and levels are left out. Its PAW file is pslibrary's, regenerated with an added f projector that was set by agreement with VASP."], "caution": "Some of these results are doubtful; see the notes after them.", "structure": {"cell": {"a": 5.605}, "sites": [["Er", "4a", 0, 0, 0], ["P", "4b", 0.5, 0.5, 0.5]], "relaxed_in": "r²SCAN", "starting_structure": "a calculated one from the Materials Project"}, "values": {"net_doping_per_cm3": [1e+18, 1e+19, 1e+20, 1e+21], "seebeck_coefficient_microvolt_per_K": {"300 K": [-5, -5, -6, -13], "600 K": [-9, -9, -12, -25], "900 K": [-13, -14, -17, -36]}, "seebeck_coefficient_with_scattering_by_density_of_states_microvolt_per_K": {"300 K": [-5, -5, -5, -8], "600 K": [-10, -10, -11, -16], "900 K": [-15, -15, -16, -21]}, "conductivity_over_relaxation_time_1e18_per_ohm_m_s": {"300 K": [81, 81, 83, 120], "600 K": [83, 83, 84, 120], "900 K": [86, 86, 87, 120]}, "undoped_seebeck_coefficient_microvolt_per_K": {"300 K": -5, "600 K": -9, "900 K": -13}, "undoped_seebeck_coefficient_with_scattering_by_density_of_states_microvolt_per_K": {"300 K": -5, "600 K": -10, "900 K": -15}, "undoped_conductivity_over_relaxation_time_1e18_per_ohm_m_s": {"300 K": 81, "600 K": 83, "900 K": 86}, "undoped_carriers_of_each_sign_per_cm3": {"300 K": 3.3e+20, "600 K": 3.5e+20, "900 K": 3.8e+20}, "fermi_level_above_the_conduction_band_bottom_eV": {"300 K": [0.35, 0.35, 0.38, 0.63], "600 K": [0.35, 0.35, 0.38, 0.62], "900 K": [0.35, 0.35, 0.38, 0.62]}, "conductivity_mass_in_electron_masses": {"300 K": [0.19, 0.19, 0.2, 0.26], "600 K": [0.2, 0.2, 0.21, 0.26], "900 K": [0.21, 0.21, 0.22, 0.27]}, "seebeck_mass_in_electron_masses": {"300 K": [0.47, 0.47, 0.48, 0.58], "600 K": [0.48, 0.49, 0.49, 0.59], "900 K": [0.5, 0.5, 0.51, 0.6]}, "highest_power_factor_over_relaxation_time_1e10_W_per_m_K2_s": {"300 K": 2.0, "600 K": 7.6, "900 K": 16}, "doping_at_that_power_factor_per_cm3": {"300 K": 1e+21, "600 K": 1e+21, "900 K": 1e+21}, "seebeck_coefficient_at_that_power_factor_microvolt_per_K": {"300 K": -13, "600 K": -25, "900 K": -36}, "overlap_of_these_bands_eV": 0.75}, "ground_state": {"method": "r²SCAN", "program": "our DFT code", "energy_above_hull_meV_per_atom": 0, "magnetic_order_without_4f_moments": "none"}, "notes_on_the_results": {"notes": ["The undoped crystal's own electrons and holes change the coefficient by 10 μV/K or more up to 10²⁰ per cm³ at 300 K, up to 10²⁰ at 600 K and up to 10²¹ at 900 K, and the second set's often at heavier doping and lower temperature too. Those values hang on the overlap, and on giving electrons and holes the same relaxation time. r²SCAN can close a real gap. In our DFT code and without spin–orbit coupling, HSE06 gives these bands no gap.", "The bands have an overlap of 0.75 eV, against an overlap of 0.69 eV without spin–orbit coupling. A narrow gap or an overlap can change much with the method, and these results with it. The 4f electrons of Er are held in the core. That leaves out their moments, which would scatter the carriers, and their levels, which may lie in the gap and trap them.", "Within 0.3 eV of their bottom, the conduction bands have minima at X (3 valleys). Valleys with a barrier of under 15 meV between them count as one.", "If the real crystal has a gap, even HSE06 may leave it too narrow or closed, since the structure was relaxed without one, which can move the bonds that set it.", "The undoped values hang on the overlap, and the coefficient above all on the assumption that electrons and holes have the same relaxation time.", "The highest power factor is sought among the dopings of 10¹⁷ to 10²¹ per cm³ that give the coefficient the carriers' own sign, and leave the Fermi level within 0.5 eV of the overlap. At 300, 600 and 900 K it is still rising at one of those limits. At 300, 600 and 900 K its coefficient is under 100 μV/K in size, so the carriers' own conduction of heat would leave a poor thermoelectric."]}, "run_times": {"this_property": ["VASP, r²SCAN single point, 2 runs (2 atoms): 10 s (5×5×5 k-mesh, light settings) and 27 s (14×14×14 k-mesh) on 4 vCPUs.", "VASP, r²SCAN single point with band energies (2 atoms, 1,024 k-points, bands at 401 k-points): 66 s on 4 vCPUs (Intel Xeon).", "VASP, r²SCAN+SOC single point with band energies, 4 runs (2 atoms, 11×11×11 k-mesh): from 2.1 min (bands at 103 k-points) to 9.5 min (bands at 217 k-points) on 4 vCPUs (AMD EPYC), summing to 20 min.", "BoltzTraP2, band interpolation and Boltzmann transport (2 atoms, 4 bands, 576 irreducible k-points): 41 s on 4 vCPUs (AMD EPYC).", "BoltzTraP2, band interpolation and search for valleys (2 atoms, 4 bands, 576 irreducible k-points): 45 s on 4 vCPUs (AMD EPYC).", "Together these used 91 vCPU-minutes."]}}